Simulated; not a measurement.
{"formula": "Pb2Zn3(PO4)2(TeO3)2", "space_group": "P2_1/c", "property": "relaxed structure and formation energy", "method": {"name": "r²SCAN", "program": "dft", "known_error": "On oxides and halides in our tests, it missed measured formation enthalpies by 0.07 eV per atom and volumes by 1% on average. Its competing phases and elements may have used any of our builds. Put on one zero, their energies agreed within 0.13 meV per atom in nine of ten, but about one magnetic run in fifty ended in another state."}, "notes": ["A learned potential took the relaxation's first steps, and DFT finished it. No distortion of lower symmetry was looked for, except any that an order of spins or orbitals brings, so the crystal may be unstable against one.", "The values with spin–orbit coupling rest on a further run, with no atom moved. All the others leave it out. In our tests on four compounds of Pb, formation energies lay 0.12 eV per atom below measured enthalpies on average without the coupling, and 0.03 below with it.", "The hull is built from a list of measured and predicted phases of these elements, in the same method. Most of those were relaxed by a learned potential and then loosely by DFT, which in a few left the potential's cell as it was.", "Without spin–orbit coupling, which lowers free atoms of Tl, Pb, Bi and Po, the cohesive energy is too high.", "A label such as Zn1 counts that element's sites, in the structure's order.", "Our list of phases has no other structure of this formula, so none was compared.", "The gap in r²SCAN is typically 20 to 30% too narrow, by our tests.", "With spin–orbit coupling a gap in r²SCAN is usually too narrow, so it needn't be nearer the real one than the gap without."], "caution": "Some of these results are doubtful; see the notes after them.", "values": {"formation_energy_eV_per_atom": -1.773, "energy_above_hull_meV_per_atom": 0, "cohesive_energy_eV_per_atom": 4.43, "band_gap_eV": 3.4, "gap_is_direct": false, "least_direct_gap_eV": 3.55, "density_g_per_cm3": 6.03, "volume_Å3_per_atom": 13.78, "magnetic_order": "none", "formation_energy_with_spin_orbit_eV_per_atom": -1.737, "band_gap_with_spin_orbit_eV": 3.24, "least_direct_gap_with_spin_orbit_eV": 3.39, "dimensions_of_bonding": 3, "is_polar": false, "nearest_neighbours_Å": {"P–O": 1.53, "Te–O": 1.9, "Zn–O": 1.93, "Pb–O": 2.44}, "neighbours": {"Pb": "8 O at 2.44 to 2.87 Å", "Zn1": "6 O (2 at 1.93, 2 at 2.14 and 2 at 2.50 Å) [ZnO₆ octahedron, uneven bonds, angles 78 to 102°]", "Zn2": "4 O (1 at 1.94, 2 at 1.95 and 1 at 1.99 Å) [ZnO₄ tetrahedron, angles 101 to 120°]", "P": "4 O at 1.53 to 1.57 Å", "Te": "4 O (2 at 1.90, 1 at 1.92 and 1 at 2.43 Å) [TeO₃ trigonal pyramid]", "O1 and O2": "1 P at 1.54 to 1.55 Å, 1 Zn at 1.95 to 2.14 Å (P–O–Zn 130 to 147°) and 1 Pb at 2.71 to 2.82 Å", "O3": "1 P at 1.57 Å, 1 Zn at 1.99 Å (P–O–Zn 121°) and 2 Pb at 2.56 and 2.87 Å", "O4": "1 P at 1.53 Å and 2 Pb at 2.44 and 2.80 Å", "O5": "1 Te at 1.90 Å, 2 Zn at 1.94 and 2.50 Å and 1 Pb at 2.76 Å", "O6": "1 Te at 1.92 Å, 1 Zn at 1.93 Å (Te–O–Zn 124°) and 1 Pb at 2.55 Å", "O7": "2 Te at 1.90 and 2.43 Å and 1 Zn at 1.95 Å"}, "shortest_distances_of_other_pairs_Å": {"Zn–Zn": 3.51, "Pb–Zn": 3.87}, "lowest_mixture_of_other_formulas": [{"formula": "Pb3Zn3(PO4)4", "space_group": "C2/c", "share_of_atoms": 0.377, "formation_energy_eV_per_atom": -2.101, "structure_is_by_analogy": true}, {"formula": "Pb3Zn3(TeO6)(PO4)2", "space_group": "P321", "share_of_atoms": 0.333, "formation_energy_eV_per_atom": -1.833, "structure_is_from": "the Materials Project"}, {"formula": "Zn2Te3O8", "space_group": "C2/c", "share_of_atoms": 0.283, "formation_energy_eV_per_atom": -1.279, "structure_is_from": "the Materials Project"}, {"formula": "Te", "share_of_atoms": 0.007}], "energy_above_that_mixture_meV_per_atom": -9}, "measured": ["Measured at an unlisted temperature: a = 5.272 Å, b = 7.943 Å, c = 15.213 Å and β = 90.06° (Xia and Li, Dalton transactions, 2016; COD 7038843). The relaxed volume is 0.5% smaller. In the measured cell, the relaxed fractional coordinates put every atom within 0.08 Å of its measured place.", "Measured on Zn3Pb2Te2P2O14 (monoclinic): density 6.003 g/cm³ (calculated from X-ray cell)."], "structure": {"cell": {"a": 5.272, "b": 7.886, "c": 15.246, "beta": 89.62}, "sites": [["Pb", "4e", 0.4996, 0.0545, 0.1969], ["Zn", "2a", 0, 0, 0], ["Zn", "4e", 0.0124, 0.1149, 0.6149], ["P", "4e", 0.0385, 0.2436, 0.8064], ["Te", "4e", 0.4892, 0.2219, 0.4872], ["O", "4e", 0.0911, 0.1037, 0.8741], ["O", "4e", 0.1539, 0.0869, 0.3379], ["O", "4e", 0.1906, 0.1985, 0.721], ["O", "4e", 0.2449, 0.7555, 0.7133], ["O", "4e", 0.2473, 0.736, 0.4311], ["O", "4e", 0.2913, 0.1122, 0.0491], ["O", "4e", 0.297, 0.0456, 0.5409]], "relaxed_in": "r²SCAN", "before_relaxation": {"source": "a measured one from the Crystallography Open Database", "space_group": "P2_1/c", "cell": {"a": 5.272, "b": 7.943, "c": 15.213, "beta": 90.06}, "sites": [["Pb", "4e", 0.4963, 0.0598, 0.1985], ["Zn", "2a", 0, 0, 0], ["Zn", "4e", 0.0096, 0.1097, 0.6149], ["P", "4e", 0.0359, 0.2379, 0.808], ["Te", "4e", 0.4832, 0.2224, 0.4883], ["O", "4e", 0.0937, 0.0991, 0.8743], ["O", "4e", 0.1491, 0.0942, 0.3398], ["O", "4e", 0.1857, 0.1969, 0.7219], ["O", "4e", 0.2479, 0.7481, 0.7105], ["O", "4e", 0.252, 0.7401, 0.4294], ["O", "4e", 0.2918, 0.1103, 0.0502], ["O", "4e", 0.2943, 0.0481, 0.54]]}}, "notes_on_the_results": {"notes": ["Through its 8 O, Pb shares edges with 2 Pb, 1 Zn, 2 P and 1 Te, and corners with 5 Zn and 2 P. Through its 6 O, Zn1 shares edges with 2 Pb, and corners with 2 Pb, 2 Zn (Zn–O–Zn 104°), 2 P and 4 Te. Through its 4 O, Zn2 shares corners with 4 Pb, 1 Zn (Zn–O–Zn 104°), 2 P and 3 Te. Through its 4 O, P shares edges with 2 Pb, and corners with 2 Pb and 3 Zn. Through its 4 O, Te shares edges with 1 Pb and 1 Te, and corners with 5 Zn.", "The formation energy is relative to fcc Pb, hcp Zn, black P (measured enthalpies usually start from red P or else from white P, which lies higher), trigonal Te and O₂ molecules.", "The relaxed crystal is itself among the listed phases, one from the Materials Project, and the Materials Project or the COD lists a sample in its space group.", "No moments survive from a start with parallel spins.", "The band gap is indirect, from Γ to the zone-boundary point k = (0.5, 0, 0). The least direct gap lies at the zone-boundary point k = (0.5, 0, 0). Here k is in the reciprocal axes of the conventional cell.", "Its band edges weren't searched for again with spin–orbit coupling, so its gap with that may be too wide."]}, "run_times": {"relaxation_and_ground_state": ["The learned potential PET-MAD, first guess at the structure, which DFT may not use (46 atoms): 23 s on 4 vCPUs (AMD EPYC).", "r²SCAN single point, 2 runs (46 atoms): 17 s (16 k-points, spin-polarised) and 18 s (64 k-points) on 16 vCPUs (AMD EPYC).", "r²SCAN single point (46 atoms, 12 k-points): 20 s on 4 vCPUs (AMD EPYC).", "r²SCAN relaxation (46 atoms, 16 k-points, 8 steps): 24 s on 16 vCPUs (AMD EPYC).", "r²SCAN single point with band energies, 2 runs (46 atoms, 16 k-points): 19 s (bands at 21 k-points) and 34 s (bands at 42 k-points) on 16 vCPUs (AMD EPYC).", "r²SCAN+SOC single point with band energies (46 atoms, 12 k-points, bands at 12 k-points): 43 s on 16 vCPUs (AMD EPYC).", "Together these used 44 vCPU-minutes."]}}